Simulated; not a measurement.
{"formula": "Sr3P2F", "space_group": "C2/c", "property": "electric field gradients and quadrupole couplings", "method": {"name": "r²SCAN+rVV10", "program": "dft", "known_error": "In our tests on 74 crystals, 83 quadrupole couplings of various elements lay typically 10% from the measured ones, and within 25% four times in five, though small ones can be far off."}, "notes": ["The gradients are for atoms at rest. Vzz is the tensor's principal value of largest size. A coupling is the size of eQVzz/h, for the isotope's tabulated quadrupole moment Q (Stone, IAEA, INDC(NDS)-0833, 2021). A site's number counts its element's sites in the structure's order.", "The remaining notes are on the crystal's structure and ground state.", "The gap in r²SCAN+rVV10 is typically 20 to 30% too narrow, by our tests."], "caution": "Some of these results are doubtful; see the notes after them.", "values": {"sites": {"Sr1": {"Vzz_1e21_V_per_m2": -4.34, "asymmetry": 0.09, "Vzz_axis": "along c", "isotope": "87Sr", "quadrupole_coupling_size_MHz": 32.0, "highest_NQR_line_MHz": 5.33}, "Sr2": {"Vzz_1e21_V_per_m2": -8.25, "asymmetry": 0.78, "Vzz_axis": "along b", "isotope": "87Sr", "quadrupole_coupling_size_MHz": 60.8, "highest_NQR_line_MHz": 9.62}, "Sr3": {"Vzz_1e21_V_per_m2": 4.29, "asymmetry": 0.16, "Vzz_axis": "at 86° to its shortest bond (to F)", "isotope": "87Sr", "quadrupole_coupling_size_MHz": 31.6, "highest_NQR_line_MHz": 5.26}, "Sr4": {"Vzz_1e21_V_per_m2": 3.21, "asymmetry": 0.85, "Vzz_axis": "at 85° to its shortest bond (to F)", "isotope": "87Sr", "quadrupole_coupling_size_MHz": 23.7, "highest_NQR_line_MHz": 3.7}, "P1": {"Vzz_1e21_V_per_m2": 13.0, "asymmetry": 0.1}, "P2": {"Vzz_1e21_V_per_m2": 1.37, "asymmetry": 0.77}, "F": {"Vzz_1e21_V_per_m2": 1.89, "asymmetry": 0.6}}}, "structure": {"cell": {"a": 6.181, "b": 14.346, "c": 14.397, "beta": 100.33}, "sites": [["Sr", "4e", 0, 0.0017, 0.25], ["Sr", "4e", 0, 0.6168, 0.25], ["Sr", "8f", 0.1758, 0.3135, 0.3734], ["Sr", "8f", 0.2411, 0.0862, 0.013], ["P", "8f", 0.1418, 0.192, 0.8146], ["P", "8f", 0.2372, 0.1069, 0.4251], ["F", "8f", 0.2071, 0.4943, 0.3402]], "relaxed_in": "r²SCAN+rVV10", "starting_structure": "a calculated one from the Alexandria database"}, "ground_state": {"method": "r²SCAN+rVV10", "program": "dft", "energy_above_hull_meV_per_atom": 86, "magnetic_order": "none"}, "notes_on_the_results": {"notes": ["Where the asymmetry is near 1, Vzz's sign and axis say little."]}, "run_times": {"this_property": ["r²SCAN+rVV10 single point with electric field gradients (24 atoms, 75 k-points): 16 s on 16 vCPUs (AMD EPYC)."]}}